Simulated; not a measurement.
{"formula": "FeSi", "space_group": "P2_13", "property": "sound speeds, the Debye temperature, and rough estimates of the thermal conductivity", "method": {"name": "Christoffel's equation for sound, starting from the crystal as relaxed in rev-vdW-DF2", "program": "VASP 6.6.1", "run_in": "rev-vdW-DF2", "by_quantity": ["Debye temperature, longitudinal speed of sound, transverse speed of sound: rev-vdW-DF2, from the elastic constants"], "in_general": "The elastic constants, from strained cells in the ground state's own method, give the speeds and the Debye temperature. Cahill's model gives the conductivity of a glass, and Slack's formula a rough one for the crystal, with no scattering calculated and the anharmonicity guessed from Poisson's ratio. In our test on 51 measured crystals, with r²SCAN's elastic constants, Slack's was typically off by a factor of 2.6, either way. The ground state's own program gives the stresses. Our own scripts fit the elastic constants to them, and apply the published formulas."}, "values": {"longitudinal_sound_speed_of_a_polycrystal_in_km/s": 8.02, "shear_sound_speed_of_a_polycrystal_in_km/s": 4.73, "Debye_mean_of_the_sound_speeds_in_km/s": 5.24, "highest_sound_speed_in_any_direction_in_km/s": 8.2, "lowest_sound_speed_in_any_direction_in_km/s": 4.42, "acoustic_impedance_of_a_polycrystal_in_MRayl": 51.3, "Debye_temperature_from_the_elastic_constants_in_K": 703, "least_lattice_thermal_conductivity_at_300_K_by_Cahill's_model_in_W/(m_K)": 1.47, "lattice_thermal_conductivity_at_300_K_by_Slack's_formula_in_W/(m_K)": 43.2}, "structure": {"cell": {"a": 4.435}, "sites": [["Fe", "4a", 0.1142, 0.1142, 0.1142], ["Si", "4a", 0.4095, 0.4095, 0.4095]], "relaxed_in": "rev-vdW-DF2", "starting_structure": "a calculated one from the Materials Project"}, "notes_on_the_results": {"notes": ["Sound, from the elastic constants by VASP's rev-vdW-DF2: in a polycrystal 8.02 km/s lengthwise and 4.73 in shear, from a bulk modulus of 220 GPa, a shear modulus of 143 GPa and a density of 6.39 g/cm³. Its acoustic impedance is 51.3 MRayl.", "The three waves' speeds in km/s are 7.78, 4.96 and 4.96 along a. Over all directions they range from 4.42 to 8.20.", "Debye temperature: 703 K, from a mean speed of 5.24 km/s, which is over the single crystal's directions and weights the slowest waves most.", "Cahill's model gives 1.47 W/(m K) at 300 K for the conductivity that its lattice would have as a glass, which is roughly the least that it could have.", "Slack's formula gives 43 W/(m K) at 300 K, for 8 atoms in the primitive cell and a Grüneisen parameter of 1.42, which is only guessed from Poisson's ratio, 0.23. No scattering of phonons was calculated."]}, "run_times": {"this_calculation": ["The learned potential PET-OMat, finite-difference Hessian to precondition DFT's relaxation, 2 runs (8 atoms): 12 s each on 4 vCPUs (AMD EPYC).", "VASP, rev-vdW-DF2 relaxation in a fixed cell for the elastic constants, 2 runs (8 atoms, 15×15×15 k-mesh, 3 steps): 24 to 33 min each on 16 vCPUs.", "Together these used 15 vCPU-hours."]}}